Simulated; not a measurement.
{"formula": "Ag(HF2)F3", "space_group": "P-1", "property": "band gap", "method": {"name": "HSE06, without phonons or spin–orbit coupling", "program": "dft", "known_error": "We have no test on such magnets, and in our tests on 44 magnetic insulators of 3d metals HSE06 missed the measured gap by 0.7 eV on average."}, "notes": ["Whether the gap is direct is judged in the zone of the magnetic cell, which is twice as large as the crystal's primitive cell and folds its bands.", "The remaining notes are on the crystal's structure and ground state.", "r²SCAN+rVV10 can choose the wrong magnetic order, or give one to a crystal that really has none."], "structure": {"cell": {"a": 4.088, "b": 4.677, "c": 5.245, "alpha": 91.58, "beta": 110.59, "gamma": 114.69}, "sites": [["Ag", "1a", 0, 0, 0], ["H", "1b", 0, 0, 0.5], ["F", "1d", 0.5, 0, 0], ["F", "2i", 0.0791, 0.8674, 0.364], ["F", "2i", 0.2914, 0.4267, 0.2014]], "relaxed_in": "r²SCAN+rVV10", "starting_structure": "a calculated one from the Alexandria database"}, "values": {"band_gap_eV": 1.75, "gap_type": "indirect", "least_direct_gap_eV": 1.8, "sizes_of_the_largest_moments_within_atomic_spheres_μB": {"Ag": 0.36}}, "ground_state": {"method": "r²SCAN+rVV10", "program": "dft", "energy_above_hull_meV_per_atom": 43, "band_gap_eV": 0.36, "magnetic_order": "antiferromagnetic"}, "run_times": {"this_property": ["HSE06 single point with band energies (14 atoms, 48 k-points, bands at 10 k-points, spin-polarised): 64 s on 16 vCPUs (Intel Xeon)."]}}